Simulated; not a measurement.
{"formula": "Sc5MgRu4", "space_group": "P4/mmm", "property": "electric field gradients and quadrupole couplings", "method": {"name": "r²SCAN", "program": "dft", "known_error": "In our tests on 74 crystals, 83 quadrupole couplings of various elements lay typically 10% from the measured ones, and within 25% four times in five, though small ones can be far off."}, "notes": ["The gradients are for atoms at rest. Vzz is the tensor's principal value of largest size. A coupling is the size of eQVzz/h, for the isotope's tabulated quadrupole moment Q (Stone, IAEA, INDC(NDS)-0833, 2021). A site's number counts its element's sites in the structure's order."], "caution": "Some of these results are doubtful; see the notes after them.", "values": {"sites": {"Sc1": {"Vzz_1e21_V_per_m2": -0.03}, "Sc2": {"Vzz_1e21_V_per_m2": -0.07, "asymmetry": 0.0, "Vzz_axis": "along c", "isotope": "45Sc", "quadrupole_coupling_size_MHz": 0.389, "highest_NQR_line_MHz": 0.083}, "Sc3": {"Vzz_1e21_V_per_m2": 2.11, "asymmetry": 0.0, "Vzz_axis": "along c", "isotope": "45Sc", "quadrupole_coupling_size_MHz": 11.2, "highest_NQR_line_MHz": 2.41}, "Mg": {"Vzz_1e21_V_per_m2": -0.32, "asymmetry": 0.0, "isotope": "25Mg", "quadrupole_coupling_size_MHz": 1.56, "highest_NQR_line_MHz": 0.467}, "Ru1": {"Vzz_1e21_V_per_m2": null}, "Ru2": {"Vzz_1e21_V_per_m2": 3.6, "asymmetry": 0.0, "isotope": "101Ru", "quadrupole_coupling_size_MHz": 40.1, "highest_NQR_line_MHz": 12.0}}}, "structure": {"cell": {"a": 3.221, "c": 17.207}, "sites": [["Sc", "1a", 0, 0, 0], ["Sc", "2g", 0, 0, 0.1833], ["Sc", "2g", 0, 0, 0.3634], ["Mg", "1d", 0.5, 0.5, 0.5], ["Ru", "2h", 0.5, 0.5, 0.0933], ["Ru", "2h", 0.5, 0.5, 0.281]], "relaxed_in": "r²SCAN", "starting_structure": "a calculated one from the Open Quantum Materials Database"}, "ground_state": {"method": "r²SCAN", "program": "dft", "energy_above_hull_meV_per_atom": 1, "magnetic_order": "none"}, "notes_on_the_results": {"notes": ["In 10²¹ V/m², Vzz comes out as +0.2 (asymmetry 0.00) at Ru1. That isn't given as a value, since it changes much with the k-points.", "At Mg and Ru2, a coarser mesh of k-points may change the gradient by up to a quarter, or by 0.04 × 10²¹ V/m² where it is small.", "At Sc1 the asymmetry comes out as 0.00, with Vzz along c, and 45Sc's coupling and highest NQR line as 0.141 and 0.03 MHz. Only Vzz is given as a value, and it shows only that the gradient is near zero, since in a metal so small a one may be mostly the k-mesh's noise."]}, "run_times": {"this_property": ["r²SCAN single point with electric field gradients, 2 runs (10 atoms): 11 s (1,176 k-points) and 16 s (2,166 k-points) on 16 vCPUs (AMD EPYC)."]}}